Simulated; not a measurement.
{"material": "Two layers of GaSe, parallel, with added electrons or holes", "series": ["Two layers of GaSe, parallel: the density of added electrons changes"], "method": "Plane-wave PAW DFT in VASP, for free-standing layers, in r²SCAN+rVV10, rev-vdW-DF2, rev-vdW-DF2 with spin–orbit coupling and LDA at 480 eV and 24×24 k-points. Each method's structures were relaxed with no field or carriers, and their atoms are held, so only the electrons respond. Electrons are added, or for a negative density taken away, with Fermi–Dirac fillings at 300 K and a truncated Coulomb interaction. So their field is the same on both sides, as between two distant, equal gates. A point is null where that field would pull the electrons out into the vacuum. Energies are the electrons' free energies. There is no magnetism, and spin–orbit coupling only where it's named, though it can decide which valleys the carriers fill. VASP's BRMIX warning comes at the first mixing, since the runs start from neutral atoms. At +0.3, +1 and +3×10¹³ electrons/cm² the carriers can fill light pockets, so all but the energies are from 45×45 k-points. With added electrons, the band edge is also sought between the k-points, every 0.02 Å⁻¹ along the lines of symmetry. Each layer's type of structure is assumed, and it may never have been made in that form. The FFT grids are set by hand, so that compared runs share them, and VASP warns wherever one is under its accurate size.", "definitions": "A stacking's letters are its planes' sites from the bottom, with capitals for the anions and a space between layers. Two layers are parallel if the sites run the same way from the first plane of each to its second. In the eclipsed stacking the facing anions lie over each other, and the hollow ones are a third and two thirds of the cell's long diagonal from it. The bridge lies midway between the hollows. The second hollow is the first's mirror image, with the opposite steps. The potential's step is the electrostatic potential in the vacuum above less that below, and so is positive where the dipole points up. With carriers, each side's sloping potential is carried on to the plane midway between the outermost atoms. Each list runs over the stated points.", "known_errors": ["Against measurements, r²SCAN+rVV10's mean absolute error, as a share of their mean, is 38% for the steps of MoS₂'s and WSe₂'s bilayers with up to 5×10¹² carriers/cm² (Deb et al., arXiv:2206.12215; 9 values, mostly too high; 82% in changes between like cases, with 8 of 13 the right way; mark missed). The marks are our own, and were set beforehand. In rev-vdW-DF2 with spin–orbit coupling the error is 52%, with 13 of those changes the right way. Those devices had one gate, where this calculation has two, and their authors warn that the probe underestimates the step under a gate.", "With the atoms held, the lattice's own response is missing."], "added_electrons_1e13_per_cm2": [-3, -1, -0.3, 0, 0.3, 1, 3], "first hollow (AbbA BccB)": {"potential's_step_mV": {"r²SCAN+rVV10": [-11.2, -14.9, -16.8, -17.7, -14.1, -7.7, -0.3], "LDA": [-22.9, -27.7, -29.9, -30.9, -28.4, -22.7, -11.9]}, "carriers'_share_on_each_layer_from_the_bottom": {"r²SCAN+rVV10": [[0.49, 0.51], [0.49, 0.51], [0.49, 0.51], null, [0.52, 0.48], [0.52, 0.48], [0.51, 0.49]], "LDA": [[0.49, 0.51], [0.49, 0.51], [0.49, 0.51], null, [0.53, 0.47], [0.53, 0.47], [0.52, 0.48]]}, "Fermi_level_over_the_carriers'_band_edge_meV": {"r²SCAN+rVV10": [19.0, 53.0, 86.0, null, -8.0, 33.0, 84.0], "LDA": [21.0, 55.0, 88.0, null, 8.0, 51.0, 109.0]}}, "energies_meV_per_cell": {"the bridge over the first hollow (AbbA BccB)": {"r²SCAN+rVV10": [14.36, 14.04, 13.85, 13.77, 13.8, 13.87, 13.91], "LDA": [15.5, 15.01, 14.76, 14.64, 14.66, 14.75, 14.86]}}, "r²SCAN+rVV10_structure_of_the_first_hollow": {"cell_A": [[3.2484, -1.8754, 0.0], [3.2484, 1.8754, 0.0], [0.0, 0.0, 27.0]], "fractional_positions": {"Se": "0.0000 0.0000 0.2626; 0.0000 0.0000 0.4388; 0.3333 0.3333 0.5612; 0.3333 0.3333 0.7374", "Ga": "0.3333 0.3333 0.3057; 0.3333 0.3333 0.3958; 0.6667 0.6667 0.6042; 0.6667 0.6667 0.6943"}}, "run_times": ["r²SCAN+rVV10 relaxation in VASP, 2 runs (4 atoms): 342 to 407 s each on 8 vCPUs (AMD EPYC).", "r²SCAN+rVV10 relaxation in VASP (8 atoms): 711 s on 16 vCPUs (AMD EPYC).", "r²SCAN+rVV10 relaxation in VASP (8 atoms): 551 s on 32 vCPUs (Intel Xeon).", "r²SCAN+rVV10 single point with carriers in VASP, 14 runs (8 atoms): 267 to 1,035 s each on 32 vCPUs (AMD EPYC).", "r²SCAN+rVV10 single point and bands with carriers in VASP, 3 runs (8 atoms): 1,342 to 1,465 s each on 32 vCPUs (AMD EPYC).", "rev-vdW-DF2 relaxation in VASP, 2 runs (4 to 8 atoms): 240 to 498 s each on 8 vCPUs (Intel Xeon).", "rev-vdW-DF2 relaxation in VASP (8 atoms): 369 s on 16 vCPUs (AMD EPYC).", "rev-vdW-DF2 single point with carriers in VASP, 14 runs (8 atoms): 87 to 561 s each on 32 vCPUs (AMD EPYC, Intel Xeon).", "rev-vdW-DF2 single point and bands with carriers in VASP, 3 runs (8 atoms): 307 to 523 s each on 32 vCPUs (AMD EPYC, Intel Xeon).", "rev-vdW-DF2 single point with carriers and spin–orbit coupling in VASP, 7 runs (8 atoms): 611 to 965 s each on 32 vCPUs (AMD EPYC, Intel Xeon).", "rev-vdW-DF2 single point and bands with carriers and spin–orbit coupling in VASP, 3 runs (8 atoms): 1,918 to 3,458 s each on 32 vCPUs (AMD EPYC, Intel Xeon).", "LDA relaxation in VASP, 2 runs (4 to 8 atoms): 106 to 190 s each on 8 vCPUs (AMD EPYC, Intel Xeon).", "LDA relaxation in VASP (8 atoms): 178 s on 16 vCPUs (Intel Xeon).", "LDA single point with carriers in VASP, 14 runs (8 atoms): 93 to 537 s each on 32 vCPUs (AMD EPYC, Intel Xeon).", "LDA single point and bands with carriers in VASP, 3 runs (8 atoms): 302 to 834 s each on 32 vCPUs (AMD EPYC, Intel Xeon)."]}